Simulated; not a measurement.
{"material": "amorphous Zr₀.₆Si₀.₄O₁.₄₅N₀.₃₆ on 4H-SiC", "family": "amorphous insulators on GaN and silicon carbide", "design": {"channel": "4H-SiC", "host": "Zr", "guest": "Si", "share": 0.4, "nitrogen": 0.2}, "what": "one periodic stack of amorphous Zr₀.₆Si₀.₄O₁.₄₅N₀.₃₆ and 4H-SiC(0001), with two interfaces", "formula": "Zr21C120H24N14O61Si134", "method": "Quenched from the melt with the learned potential PET-MAD, and partly relaxed in r²SCAN with the channel's inner planes held. The barriers use this stack's line-up, HSE06 edges for the channel, and dielectric-dependent PBE0 edges for the vibrating glass. The channel is two mirrored halves, whose backs are capped with hydrogen and face each other across a gap.", "check_against_measurements": {"summary": "Barriers for holes were compared with 18 photoemission values from three groups, mostly of simple oxides on GaN. A change of insulator within one group's values was 0.63 eV off, against 1.03 eV for predicting no change, but among the metal oxides alone it was hardly better than predicting no change. Barriers for electrons failed the same check (1.6 eV off, no better than no change), and oxynitrides, the interface's own dipole and the other properties are unchecked.", "properties": {"barrier for holes": {"bar": "missed, with an error in a change of 0.63 eV, where 0.5 was allowed and predicting no change gives 1.03", "least_change_taken_as_resolved": "0.65 eV"}}, "failed": {"barrier for electrons": "an error in a change of 1.63 eV, against a bar of 0.50 and 1.60 for predicting no change"}}, "known_limit": "Against 12 measured cases on GaN and SiC, ten of this method's conduction edges were within about 0.8 eV, as often high as low. MgO's was about 3 eV too low, and that of an oxide of Al and Ti 1.5 eV too high. So a change in the barrier for electrons between insulators was no better than predicting none.", "caveats": ["By our own rule, a cell is partly crystallised if its cations' strongest Bragg peak is over half a perfect crystal's. Glassy ones have 0.15 to 0.4 of it, and some lie between.", "The hybrid's gaps of these glasses can miss those of real films by about 2 eV either way. Silica's is 9.9 eV against a measured 8.9 (Afanas'ev and Stesmans, 2000), and MgO's barriers on GaN are 2.3 eV for holes and 0.1 for electrons, against a measured 1.2 and 2.8 (Supardan and colleagues, 2019)."], "quench_ps": 13.8, "partly_crystallised": false, "strongest_bragg_peak_of_the_cations": 0.235, "barriers_ev": {"electrons": 0.943, "holes": 1.326}, "r2scan_gap_at_one_k_point_ev": 2.963, "largest_force_left_ev_angstrom": 0.067, "structure_from_learned_potential": {"lattice_angstrom": [[9.228, 5.328, 0.0], [-9.228, 5.328, 0.0], [0.0, 0.0, 45.133]], "sites_fractional": [["Si", 0.9954, 0.4999, 0.6066], ["Si", 0.162, 0.8326, 0.608], ["Si", 0.9986, 0.0049, 0.6078], ["Si", 0.1647, 0.3335, 0.6064], ["Si", 0.3271, 0.6621, 0.6084], ["Si", 0.3317, 0.1659, 0.6051], ["Si", 0.4989, 0.4993, 0.6057], ["Si", 0.6679, 0.833, 0.6083], ["Si", 0.4957, 0.9993, 0.6076], ["Si", 0.6637, 0.3323, 0.607], ["Si", 0.8302, 0.6645, 0.6077], ["Si", 0.8245, 0.1619, 0.6085], ["C", 0.1646, 0.6664, 0.5935], ["C", 0.3293, 0.9971, 0.5933], ["C", 0.1651, 0.1683, 0.5928], ["C", 0.331, 0.4996, 0.5932], ["C", 0.4966, 0.8302, 0.5955], ["C", 0.4992, 0.333, 0.5924], ["C", 0.6656, 0.6665, 0.5933], ["C", 0.8307, 0.0006, 0.5933], ["C", 0.6628, 0.1658, 0.5934], ["C", 0.8294, 0.4985, 0.5929], ["C", 0.9965, 0.8345, 0.5943], ["C", 0.9953, 0.3305, 0.5946], ["Si", 0.1667, 0.667, 0.5516], ["Si", 0.3325, 0.999, 0.5514], ["Si", 0.166, 0.1669, 0.5511], ["Si", 0.3329, 0.5002, 0.5512], ["Si", 0.4992, 0.8325, 0.5523], ["Si", 0.5004, 0.3334, 0.5509], ["Si", 0.667, 0.6671, 0.5515], ["Si", 0.8328, 0.0001, 0.5517], ["Si", 0.6662, 0.1666, 0.5515], ["Si", 0.8325, 0.4997, 0.5513], ["Si", 0.9991, 0.8336, 0.552], ["Si", 0.9987, 0.3323, 0.5518], ["C", 0.1667, 0.5, 0.5376], ["C", 0.3333, 0.8333, 0.5376], ["C", 0.1667, 1.0, 0.5376], ["C", 0.3333, 0.3333, 0.5376], ["C", 0.5, 0.6667, 0.5376], ["C", 0.5, 0.1667, 0.5376], ["C", 0.6667, 0.5, 0.5376], ["C", 0.8333, 0.8333, 0.5376], ["C", 0.6667, 1.0, 0.5376], ["C", 0.8333, 0.3333, 0.5376], ["C", 0.0, 0.6667, 0.5376], ["C", 0.0, 0.1667, 0.5376], ["Si", 0.1667, 0.5, 0.4956], ["Si", 0.3333, 0.8333, 0.4956], ["Si", 0.1667, 1.0, 0.4956], ["Si", 0.3333, 0.3333, 0.4956], ["Si", 0.5, 0.6667, 0.4956], ["Si", 0.5, 0.1667, 0.4956], ["Si", 0.6667, 0.5, 0.4956], ["Si", 0.8333, 0.8333, 0.4956], ["Si", 0.6667, 1.0, 0.4956], ["Si", 0.8333, 0.3333, 0.4956], ["Si", 0.0, 0.6667, 0.4956], ["Si", 0.0, 0.1667, 0.4956], ["C", 0.1667, 0.6667, 0.4816], ["C", 0.3333, 0.0, 0.4816], ["C", 0.1667, 0.1667, 0.4816], ["C", 0.3333, 0.5, 0.4816], ["C", 0.5, 0.8333, 0.4816], ["C", 0.5, 0.3333, 0.4816], ["C", 0.6667, 0.6667, 0.4816], ["C", 0.8333, 0.0, 0.4816], ["C", 0.6667, 0.1667, 0.4816], ["C", 0.8333, 0.5, 0.4816], ["C", 0.0, 0.8333, 0.4816], ["C", 0.0, 0.3333, 0.4816], ["Si", 0.1667, 0.6667, 0.4398], ["Si", 0.3333, 0.0, 0.4398], ["Si", 0.1667, 0.1667, 0.4398], ["Si", 0.3333, 0.5, 0.4398], ["Si", 0.5, 0.8333, 0.4398], ["Si", 0.5, 0.3333, 0.4398], ["Si", 0.6667, 0.6667, 0.4398], ["Si", 0.8333, 0.0, 0.4398], ["Si", 0.6667, 0.1667, 0.4398], ["Si", 0.8333, 0.5, 0.4398], ["Si", 0.0, 0.8333, 0.4398], ["Si", 0.0, 0.3333, 0.4398], ["C", 1.0, 0.5, 0.426], ["C", 0.1667, 0.8333, 0.426], ["C", 0.0, 0.0, 0.426], ["C", 0.1667, 0.3333, 0.426], ["C", 0.3333, 0.6667, 0.426], ["C", 0.3333, 0.1667, 0.426], ["C", 0.5, 0.5, 0.426], ["C", 0.6667, 0.8333, 0.426], ["C", 0.5, 1.0, 0.426], ["C", 0.6667, 0.3333, 0.426], ["C", 0.8333, 0.6667, 0.426], ["C", 0.8333, 0.1667, 0.426], ["Si", 1.0, 0.5, 0.384], ["Si", 0.1667, 0.8333, 0.384], ["Si", 0.0, 0.0, 0.384], ["Si", 0.1667, 0.3333, 0.384], ["Si", 0.3333, 0.6667, 0.384], ["Si", 0.3333, 0.1667, 0.384], ["Si", 0.5, 0.5, 0.384], ["Si", 0.6667, 0.8333, 0.384], ["Si", 0.5, 1.0, 0.384], ["Si", 0.6667, 0.3333, 0.384], ["Si", 0.8333, 0.6667, 0.384], ["Si", 0.8333, 0.1667, 0.384], ["C", 0.1667, 0.6667, 0.3701], ["C", 0.3333, 0.0, 0.3701], ["C", 0.1667, 0.1667, 0.3701], ["C", 0.3333, 0.5, 0.3701], ["C", 0.5, 0.8333, 0.3701], ["C", 0.5, 0.3333, 0.3701], ["C", 0.6667, 0.6667, 0.3701], ["C", 0.8333, 0.0, 0.3701], ["C", 0.6667, 0.1667, 0.3701], ["C", 0.8333, 0.5, 0.3701], ["C", 0.0, 0.8333, 0.3701], ["C", 0.0, 0.3333, 0.3701], ["H", 0.1667, 0.6667, 0.3464], ["H", 0.3333, 0.0, 0.3464], ["H", 0.1667, 0.1667, 0.3464], ["H", 0.3333, 0.5, 0.3464], ["H", 0.5, 0.8333, 0.3464], ["H", 0.5, 0.3333, 0.3464], ["H", 0.6667, 0.6667, 0.3464], ["H", 0.8333, 0.0, 0.3464], ["H", 0.6667, 0.1667, 0.3464], ["H", 0.8333, 0.5, 0.3464], ["H", 0.0, 0.8333, 0.3464], ["H", 0.0, 0.3333, 0.3464], ["Si", 0.0021, 0.5047, 0.9981], ["Si", 0.1692, 0.8339, 0.9979], ["Si", 0.0049, 0.0043, 0.9976], ["Si", 0.1669, 0.3383, 0.0038], ["Si", 0.3339, 0.6698, 0.0018], ["Si", 0.3324, 0.1755, 0.0025], ["Si", 0.5001, 0.5041, 0.0011], ["Si", 0.6705, 0.8408, 0.0008], ["Si", 0.5059, 0.0107, 0.9978], ["Si", 0.6637, 0.335, 0.0008], ["Si", 0.8319, 0.6632, 0.9961], ["Si", 0.8371, 0.1707, 0.0005], ["C", 0.1661, 0.6694, 0.0143], ["C", 0.3348, 0.0053, 0.012], ["C", 0.1647, 0.1688, 0.0155], ["C", 0.3349, 0.5041, 0.0156], ["C", 0.5018, 0.8409, 0.013], ["C", 0.5005, 0.3377, 0.0152], ["C", 0.669, 0.6704, 0.0131], ["C", 0.8388, 0.0046, 0.0137], ["C", 0.6694, 0.1706, 0.0138], ["C", 0.8335, 0.5006, 0.0127], ["C", 0.0004, 0.8337, 0.0111], ["C", 0.0004, 0.3389, 0.0141], ["Si", 0.1657, 0.667, 0.0557], ["Si", 0.3335, 0.0003, 0.0552], ["Si", 0.1656, 0.1661, 0.0566], ["Si", 0.3338, 0.5009, 0.0568], ["Si", 0.5004, 0.8353, 0.0555], ["Si", 0.5003, 0.3342, 0.0565], ["Si", 0.6677, 0.6673, 0.0553], ["Si", 0.8348, 0.0007, 0.0556], ["Si", 0.667, 0.1669, 0.0557], ["Si", 0.8339, 0.5007, 0.0551], ["Si", 0.9996, 0.8329, 0.0544], ["Si", 0.9997, 0.3347, 0.0561], ["C", 0.1667, 0.5, 0.0696], ["C", 0.3333, 0.8333, 0.0696], ["C", 0.1667, 1.0, 0.0696], ["C", 0.3333, 0.3333, 0.0696], ["C", 0.5, 0.6667, 0.0696], ["C", 0.5, 0.1667, 0.0696], ["C", 0.6667, 0.5, 0.0696], ["C", 0.8333, 0.8333, 0.0696], ["C", 0.6667, 1.0, 0.0696], ["C", 0.8333, 0.3333, 0.0696], ["C", 0.0, 0.6667, 0.0696], ["C", 0.0, 0.1667, 0.0696], ["Si", 0.1667, 0.5, 0.1116], ["Si", 0.3333, 0.8333, 0.1116], ["Si", 0.1667, 1.0, 0.1116], ["Si", 0.3333, 0.3333, 0.1116], ["Si", 0.5, 0.6667, 0.1116], ["Si", 0.5, 0.1667, 0.1116], ["Si", 0.6667, 0.5, 0.1116], ["Si", 0.8333, 0.8333, 0.1116], ["Si", 0.6667, 1.0, 0.1116], ["Si", 0.8333, 0.3333, 0.1116], ["Si", 0.0, 0.6667, 0.1116], ["Si", 0.0, 0.1667, 0.1116], ["C", 0.1667, 0.6667, 0.1255], ["C", 0.3333, 0.0, 0.1255], ["C", 0.1667, 0.1667, 0.1255], ["C", 0.3333, 0.5, 0.1255], ["C", 0.5, 0.8333, 0.1255], ["C", 0.5, 0.3333, 0.1255], ["C", 0.6667, 0.6667, 0.1255], ["C", 0.8333, 0.0, 0.1255], ["C", 0.6667, 0.1667, 0.1255], ["C", 0.8333, 0.5, 0.1255], ["C", 0.0, 0.8333, 0.1255], ["C", 0.0, 0.3333, 0.1255], ["Si", 0.1667, 0.6667, 0.1674], ["Si", 0.3333, 0.0, 0.1674], ["Si", 0.1667, 0.1667, 0.1674], ["Si", 0.3333, 0.5, 0.1674], ["Si", 0.5, 0.8333, 0.1674], ["Si", 0.5, 0.3333, 0.1674], ["Si", 0.6667, 0.6667, 0.1674], ["Si", 0.8333, 0.0, 0.1674], ["Si", 0.6667, 0.1667, 0.1674], ["Si", 0.8333, 0.5, 0.1674], ["Si", 0.0, 0.8333, 0.1674], ["Si", 0.0, 0.3333, 0.1674], ["C", 1.0, 0.5, 0.1812], ["C", 0.1667, 0.8333, 0.1812], ["C", 0.0, 0.0, 0.1812], ["C", 0.1667, 0.3333, 0.1812], ["C", 0.3333, 0.6667, 0.1812], ["C", 0.3333, 0.1667, 0.1812], ["C", 0.5, 0.5, 0.1812], ["C", 0.6667, 0.8333, 0.1812], ["C", 0.5, 1.0, 0.1812], ["C", 0.6667, 0.3333, 0.1812], ["C", 0.8333, 0.6667, 0.1812], ["C", 0.8333, 0.1667, 0.1812], ["Si", 1.0, 0.5, 0.2231], ["Si", 0.1667, 0.8333, 0.2231], ["Si", 0.0, 0.0, 0.2231], ["Si", 0.1667, 0.3333, 0.2231], ["Si", 0.3333, 0.6667, 0.2231], ["Si", 0.3333, 0.1667, 0.2231], ["Si", 0.5, 0.5, 0.2231], ["Si", 0.6667, 0.8333, 0.2231], ["Si", 0.5, 1.0, 0.2231], ["Si", 0.6667, 0.3333, 0.2231], ["Si", 0.8333, 0.6667, 0.2231], ["Si", 0.8333, 0.1667, 0.2231], ["C", 0.1667, 0.6667, 0.2371], ["C", 0.3333, 0.0, 0.2371], ["C", 0.1667, 0.1667, 0.2371], ["C", 0.3333, 0.5, 0.2371], ["C", 0.5, 0.8333, 0.2371], ["C", 0.5, 0.3333, 0.2371], ["C", 0.6667, 0.6667, 0.2371], ["C", 0.8333, 0.0, 0.2371], ["C", 0.6667, 0.1667, 0.2371], ["C", 0.8333, 0.5, 0.2371], ["C", 0.0, 0.8333, 0.2371], ["C", 0.0, 0.3333, 0.2371], ["H", 0.1667, 0.6667, 0.2608], ["H", 0.3333, 0.0, 0.2608], ["H", 0.1667, 0.1667, 0.2608], ["H", 0.3333, 0.5, 0.2608], ["H", 0.5, 0.8333, 0.2608], ["H", 0.5, 0.3333, 0.2608], ["H", 0.6667, 0.6667, 0.2608], ["H", 0.8333, 0.0, 0.2608], ["H", 0.6667, 0.1667, 0.2608], ["H", 0.8333, 0.5, 0.2608], ["H", 0.0, 0.8333, 0.2608], ["H", 0.0, 0.3333, 0.2608], ["O", 0.4993, 0.0139, 0.6435], ["Zr", 0.5412, 0.0343, 0.7957], ["O", 0.8005, 0.1469, 0.6451], ["Zr", 0.8557, 0.0209, 0.8047], ["O", 0.9931, 0.1868, 0.6989], ["Si", 0.2341, 0.4923, 0.6666], ["N", 0.2726, 0.3313, 0.9158], ["O", 0.1031, 0.4751, 0.6887], ["N", 0.422, 0.1456, 0.9182], ["O", 0.5249, 0.5984, 0.7704], ["O", 0.6652, 0.9926, 0.8188], ["O", 0.3313, 0.4594, 0.6893], ["Zr", 0.9166, 0.9205, 0.8786], ["O", 0.6054, 0.4828, 0.8942], ["O", 0.3301, 0.1707, 0.6408], ["N", 0.7781, 0.5401, 0.7886], ["Zr", 0.6547, 0.6823, 0.9418], ["Zr", 0.2717, 0.2403, 0.6744], ["O", 0.2312, 0.6574, 0.9144], ["O", 0.1507, 0.6671, 0.8457], ["O", 0.3241, 0.2014, 0.9659], ["O", 0.9838, 0.0704, 0.7653], ["N", 0.0321, 0.0273, 0.9592], ["O", 0.5087, 0.663, 0.9075], ["O", 0.9482, 0.5637, 0.893], ["O", 0.9938, 0.3821, 0.7397], ["O", 0.296, 0.8704, 0.8036], ["O", 0.9273, 0.2422, 0.795], ["Si", 0.1864, 0.668, 0.948], ["O", 0.5219, 0.3501, 0.7554], ["O", 0.5018, 0.4949, 0.6419], ["N", 0.4943, 0.3987, 0.8141], ["O", 0.2645, 0.495, 0.7475], ["O", 0.4902, 0.0605, 0.7113], ["Si", 0.9678, 0.3244, 0.7053], ["O", 0.8259, 0.6461, 0.6441], ["O", 0.8225, 0.5836, 0.6986], ["O", 0.3185, 0.662, 0.9659], ["Zr", 0.0111, 0.6613, 0.6705], ["O", 0.8127, 0.2972, 0.6949], ["Si", 0.5294, 0.935, 0.7234], ["Zr", 0.8409, 0.4868, 0.931], ["O", 0.0038, 0.0324, 0.6436], ["O", 0.6774, 0.7193, 0.8505], ["N", 0.6434, 0.2498, 0.7937], ["O", 0.9934, 0.5082, 0.6425], ["Zr", 0.0538, 0.9928, 0.732], ["O", 0.2969, 0.214, 0.8543], ["Zr", 0.1815, 0.6287, 0.74], ["Zr", 0.3857, 0.1587, 0.7316], ["Zr", 0.9938, 0.1695, 0.9373], ["O", 0.5248, 0.0439, 0.9615], ["O", 0.1774, 0.3389, 0.9668], ["Zr", 0.528, 0.6186, 0.8148], ["O", 0.655, 0.9763, 0.6977], ["O", 0.9559, 0.0148, 0.8391], ["O", 0.2102, 0.069, 0.6998], ["Si", 0.3212, 0.2584, 0.8196], ["O", 0.8525, 0.1751, 0.9644], ["N", 0.1065, 0.5884, 0.7853], ["N", 0.8954, 0.8728, 0.6996], ["N", 0.1861, 0.8257, 0.9591], ["Si", 0.5998, 0.6288, 0.8809], ["O", 0.9014, 0.068, 0.9007], ["O", 0.7629, 0.7454, 0.9012], ["O", 0.2457, 0.2488, 0.741], ["O", 0.0961, 0.9483, 0.8979], ["Zr", 0.6313, 0.1537, 0.6734], ["O", 0.1778, 0.3475, 0.6442], ["Si", 0.8018, 0.71, 0.7152], ["O", 0.3064, 0.6346, 0.6455], ["O", 0.6253, 0.6252, 0.7103], ["Si", 0.1943, 0.9395, 0.7895], ["Si", 0.8563, 0.7203, 0.7846], ["O", 0.4283, 0.5255, 0.8624], ["Zr", 0.287, 0.5223, 0.8944], ["N", 0.8109, 0.6365, 0.9582], ["Si", 0.6071, 0.3884, 0.7886], ["Zr", 0.1116, 0.3021, 0.7678], ["Zr", 0.2022, 0.0008, 0.9351], ["Si", 0.5725, 0.1851, 0.939], ["O", 0.7623, 0.794, 0.7963], ["O", 0.6753, 0.8467, 0.9647], ["O", 0.6587, 0.3312, 0.6445], ["Zr", 0.8852, 0.4118, 0.7977], ["O", 0.2831, 0.1009, 0.8044], ["O", 0.0953, 0.4343, 0.8749], ["N", 0.0173, 0.5206, 0.9591], ["O", 0.0233, 0.8275, 0.798], ["O", 0.3746, 0.6796, 0.8148], ["O", 0.3895, 0.7761, 0.7262], ["Si", 0.2261, 0.6877, 0.8128], ["Zr", 0.4396, 0.481, 0.7354], ["O", 0.6449, 0.3251, 0.9643], ["O", 0.1474, 0.8206, 0.6441], ["Zr", 0.836, 0.9876, 0.6723], ["O", 0.7173, 0.271, 0.9185], ["N", 0.4805, 0.4951, 0.9631], ["Zr", 0.6297, 0.4832, 0.6723], ["O", 0.0982, 0.7033, 0.7108], ["N", 0.4744, 0.3112, 0.6951], ["O", 0.8803, 0.7574, 0.7484], ["O", 0.2152, 0.3106, 0.8051], ["Si", 0.0201, 0.5281, 0.8646], ["O", 0.6905, 0.8402, 0.644], ["Zr", 0.4185, 0.2929, 0.8892], ["O", 0.8963, 0.4385, 0.84], ["O", 0.591, 0.985, 0.7569], ["N", 0.2179, 0.9666, 0.753], ["Si", 0.3277, 0.3513, 0.9516]]}, "structure_after_r2scan": {"lattice_angstrom": [[9.228, 5.328, 0.0], [-9.228, 5.328, 0.0], [0.0, 0.0, 45.133]], "sites_fractional": [["Si", 0.9963, 0.4984, 0.607], ["Si", 0.1627, 0.8308, 0.608], ["Si", 1.0, 0.0022, 0.6076], ["Si", 0.1655, 0.3317, 0.6061], ["Si", 0.3285, 0.66, 0.6083], ["Si", 0.3316, 0.165, 0.6056], ["Si", 0.4999, 0.4984, 0.6054], ["Si", 0.6686, 0.8304, 0.6078], ["Si", 0.4959, 0.9966, 0.6073], ["Si", 0.6638, 0.3297, 0.607], ["Si", 0.8301, 0.6623, 0.6076], ["Si", 0.8254, 0.1588, 0.6082], ["C", 0.1656, 0.6648, 0.5937], ["C", 0.3298, 0.9964, 0.5935], ["C", 0.1654, 0.1665, 0.5927], ["C", 0.3316, 0.4979, 0.593], ["C", 0.4974, 0.8284, 0.5952], ["C", 0.4994, 0.3311, 0.5925], ["C", 0.6662, 0.6649, 0.5929], ["C", 0.832, 0.9985, 0.5931], ["C", 0.6635, 0.1638, 0.5933], ["C", 0.83, 0.4964, 0.5931], ["C", 0.997, 0.8324, 0.5942], ["C", 0.9959, 0.3292, 0.5948], ["Si", 0.1668, 0.6666, 0.5518], ["Si", 0.3324, 0.9989, 0.5516], ["Si", 0.1661, 0.1666, 0.5511], ["Si", 0.333, 0.4999, 0.5512], ["Si", 0.4992, 0.832, 0.5522], ["Si", 0.5004, 0.3329, 0.5511], ["Si", 0.6672, 0.6668, 0.5513], ["Si", 0.8331, 0.9998, 0.5516], ["Si", 0.6663, 0.1664, 0.5515], ["Si", 0.8325, 0.4993, 0.5514], ["Si", 0.9991, 0.8331, 0.552], ["Si", 0.9987, 0.3321, 0.5519], ["C", 0.1667, 0.5, 0.5376], ["C", 0.3333, 0.8333, 0.5376], ["C", 0.1667, 1.0, 0.5376], ["C", 0.3333, 0.3333, 0.5376], ["C", 0.5, 0.6667, 0.5376], ["C", 0.5, 0.1667, 0.5376], ["C", 0.6667, 0.5, 0.5376], ["C", 0.8333, 0.8333, 0.5376], ["C", 0.6667, 1.0, 0.5376], ["C", 0.8333, 0.3333, 0.5376], ["C", 0.0, 0.6667, 0.5376], ["C", 0.0, 0.1667, 0.5376], ["Si", 0.1667, 0.5, 0.4956], ["Si", 0.3333, 0.8333, 0.4956], ["Si", 0.1667, 1.0, 0.4956], ["Si", 0.3333, 0.3333, 0.4956], ["Si", 0.5, 0.6667, 0.4956], ["Si", 0.5, 0.1667, 0.4956], ["Si", 0.6667, 0.5, 0.4956], ["Si", 0.8333, 0.8333, 0.4956], ["Si", 0.6667, 1.0, 0.4956], ["Si", 0.8333, 0.3333, 0.4956], ["Si", 0.0, 0.6667, 0.4956], ["Si", 0.0, 0.1667, 0.4956], ["C", 0.1667, 0.6667, 0.4816], ["C", 0.3333, 0.0, 0.4816], ["C", 0.1667, 0.1667, 0.4816], ["C", 0.3333, 0.5, 0.4816], ["C", 0.5, 0.8333, 0.4816], ["C", 0.5, 0.3333, 0.4816], ["C", 0.6667, 0.6667, 0.4816], ["C", 0.8333, 0.0, 0.4816], ["C", 0.6667, 0.1667, 0.4816], ["C", 0.8333, 0.5, 0.4816], ["C", 0.0, 0.8333, 0.4816], ["C", 0.0, 0.3333, 0.4816], ["Si", 0.1667, 0.6667, 0.4398], ["Si", 0.3333, 0.0, 0.4398], ["Si", 0.1667, 0.1667, 0.4398], ["Si", 0.3333, 0.5, 0.4398], ["Si", 0.5, 0.8333, 0.4398], ["Si", 0.5, 0.3333, 0.4398], ["Si", 0.6667, 0.6667, 0.4398], ["Si", 0.8333, 0.0, 0.4398], ["Si", 0.6667, 0.1667, 0.4398], ["Si", 0.8333, 0.5, 0.4398], ["Si", 0.0, 0.8333, 0.4398], ["Si", 0.0, 0.3333, 0.4398], ["C", 1.0, 0.5, 0.426], ["C", 0.1667, 0.8333, 0.426], ["C", 0.0, 0.0, 0.426], ["C", 0.1667, 0.3333, 0.426], ["C", 0.3333, 0.6667, 0.426], ["C", 0.3333, 0.1667, 0.426], ["C", 0.5, 0.5, 0.426], ["C", 0.6667, 0.8333, 0.426], ["C", 0.5, 1.0, 0.426], ["C", 0.6667, 0.3333, 0.426], ["C", 0.8333, 0.6667, 0.426], ["C", 0.8333, 0.1667, 0.426], ["Si", 1.0, 0.5, 0.384], ["Si", 0.1667, 0.8333, 0.384], ["Si", 0.0, 0.0, 0.384], ["Si", 0.1667, 0.3333, 0.384], ["Si", 0.3333, 0.6667, 0.384], ["Si", 0.3333, 0.1667, 0.384], ["Si", 0.5, 0.5, 0.384], ["Si", 0.6667, 0.8333, 0.384], ["Si", 0.5, 1.0, 0.384], ["Si", 0.6667, 0.3333, 0.384], ["Si", 0.8333, 0.6667, 0.384], ["Si", 0.8333, 0.1667, 0.384], ["C", 0.1667, 0.6667, 0.3701], ["C", 0.3333, 0.0, 0.3701], ["C", 0.1667, 0.1667, 0.3701], ["C", 0.3333, 0.5, 0.3701], ["C", 0.5, 0.8333, 0.3701], ["C", 0.5, 0.3333, 0.3701], ["C", 0.6667, 0.6667, 0.3701], ["C", 0.8333, 0.0, 0.3701], ["C", 0.6667, 0.1667, 0.3701], ["C", 0.8333, 0.5, 0.3701], ["C", 0.0, 0.8333, 0.3701], ["C", 0.0, 0.3333, 0.3701], ["H", 0.1667, 0.6667, 0.3464], ["H", 0.3333, 0.0, 0.3464], ["H", 0.1667, 0.1667, 0.3464], ["H", 0.3333, 0.5, 0.3464], ["H", 0.5, 0.8333, 0.3464], ["H", 0.5, 0.3333, 0.3464], ["H", 0.6667, 0.6667, 0.3464], ["H", 0.8333, 0.0, 0.3464], ["H", 0.6667, 0.1667, 0.3464], ["H", 0.8333, 0.5, 0.3464], ["H", 0.0, 0.8333, 0.3464], ["H", 0.0, 0.3333, 0.3464], ["Si", 0.0025, 0.5024, 0.9979], ["Si", 0.1702, 0.8313, 0.9978], ["Si", 0.0061, 0.0025, 0.9977], ["Si", 0.1678, 0.3362, 0.0035], ["Si", 0.334, 0.6675, 0.0018], ["Si", 0.3336, 0.1737, 0.0026], ["Si", 0.4998, 0.5021, 0.001], ["Si", 0.6705, 0.8388, 0.0006], ["Si", 0.5068, 0.0085, 0.9981], ["Si", 0.6649, 0.3332, 0.0007], ["Si", 0.8325, 0.6613, 0.9962], ["Si", 0.838, 0.1684, 0.0004], ["C", 0.1668, 0.6674, 0.0143], ["C", 0.3355, 0.0037, 0.012], ["C", 0.166, 0.1677, 0.0155], ["C", 0.3349, 0.5024, 0.0156], ["C", 0.5021, 0.8387, 0.013], ["C", 0.5019, 0.3363, 0.0151], ["C", 0.6692, 0.6689, 0.0131], ["C", 0.8387, 0.0023, 0.0136], ["C", 0.6705, 0.1692, 0.0138], ["C", 0.8342, 0.499, 0.0127], ["C", 0.0014, 0.8318, 0.0111], ["C", 0.0013, 0.337, 0.0139], ["Si", 0.1656, 0.6665, 0.0557], ["Si", 0.3334, 0.0001, 0.0551], ["Si", 0.1656, 0.1659, 0.0565], ["Si", 0.3337, 0.5005, 0.0567], ["Si", 0.5004, 0.8349, 0.0554], ["Si", 0.5005, 0.3341, 0.0564], ["Si", 0.6676, 0.6669, 0.0553], ["Si", 0.8349, 0.0002, 0.0555], ["Si", 0.6674, 0.1668, 0.0557], ["Si", 0.8339, 0.5001, 0.055], ["Si", 0.9997, 0.8325, 0.0543], ["Si", 0.9998, 0.3344, 0.0559], ["C", 0.1667, 0.5, 0.0696], ["C", 0.3333, 0.8333, 0.0696], ["C", 0.1667, 1.0, 0.0696], ["C", 0.3333, 0.3333, 0.0696], ["C", 0.5, 0.6667, 0.0696], ["C", 0.5, 0.1667, 0.0696], ["C", 0.6667, 0.5, 0.0696], ["C", 0.8333, 0.8333, 0.0696], ["C", 0.6667, 1.0, 0.0696], ["C", 0.8333, 0.3333, 0.0696], ["C", 0.0, 0.6667, 0.0696], ["C", 0.0, 0.1667, 0.0696], ["Si", 0.1667, 0.5, 0.1116], ["Si", 0.3333, 0.8333, 0.1116], ["Si", 0.1667, 1.0, 0.1116], ["Si", 0.3333, 0.3333, 0.1116], ["Si", 0.5, 0.6667, 0.1116], ["Si", 0.5, 0.1667, 0.1116], ["Si", 0.6667, 0.5, 0.1116], ["Si", 0.8333, 0.8333, 0.1116], ["Si", 0.6667, 1.0, 0.1116], ["Si", 0.8333, 0.3333, 0.1116], ["Si", 0.0, 0.6667, 0.1116], ["Si", 0.0, 0.1667, 0.1116], ["C", 0.1667, 0.6667, 0.1255], ["C", 0.3333, 0.0, 0.1255], ["C", 0.1667, 0.1667, 0.1255], ["C", 0.3333, 0.5, 0.1255], ["C", 0.5, 0.8333, 0.1255], ["C", 0.5, 0.3333, 0.1255], ["C", 0.6667, 0.6667, 0.1255], ["C", 0.8333, 0.0, 0.1255], ["C", 0.6667, 0.1667, 0.1255], ["C", 0.8333, 0.5, 0.1255], ["C", 0.0, 0.8333, 0.1255], ["C", 0.0, 0.3333, 0.1255], ["Si", 0.1667, 0.6667, 0.1674], ["Si", 0.3333, 0.0, 0.1674], ["Si", 0.1667, 0.1667, 0.1674], ["Si", 0.3333, 0.5, 0.1674], ["Si", 0.5, 0.8333, 0.1674], ["Si", 0.5, 0.3333, 0.1674], ["Si", 0.6667, 0.6667, 0.1674], ["Si", 0.8333, 0.0, 0.1674], ["Si", 0.6667, 0.1667, 0.1674], ["Si", 0.8333, 0.5, 0.1674], ["Si", 0.0, 0.8333, 0.1674], ["Si", 0.0, 0.3333, 0.1674], ["C", 1.0, 0.5, 0.1812], ["C", 0.1667, 0.8333, 0.1812], ["C", 0.0, 0.0, 0.1812], ["C", 0.1667, 0.3333, 0.1812], ["C", 0.3333, 0.6667, 0.1812], ["C", 0.3333, 0.1667, 0.1812], ["C", 0.5, 0.5, 0.1812], ["C", 0.6667, 0.8333, 0.1812], ["C", 0.5, 1.0, 0.1812], ["C", 0.6667, 0.3333, 0.1812], ["C", 0.8333, 0.6667, 0.1812], ["C", 0.8333, 0.1667, 0.1812], ["Si", 1.0, 0.5, 0.2231], ["Si", 0.1667, 0.8333, 0.2231], ["Si", 0.0, 0.0, 0.2231], ["Si", 0.1667, 0.3333, 0.2231], ["Si", 0.3333, 0.6667, 0.2231], ["Si", 0.3333, 0.1667, 0.2231], ["Si", 0.5, 0.5, 0.2231], ["Si", 0.6667, 0.8333, 0.2231], ["Si", 0.5, 1.0, 0.2231], ["Si", 0.6667, 0.3333, 0.2231], ["Si", 0.8333, 0.6667, 0.2231], ["Si", 0.8333, 0.1667, 0.2231], ["C", 0.1667, 0.6667, 0.2371], ["C", 0.3333, 0.0, 0.2371], ["C", 0.1667, 0.1667, 0.2371], ["C", 0.3333, 0.5, 0.2371], ["C", 0.5, 0.8333, 0.2371], ["C", 0.5, 0.3333, 0.2371], ["C", 0.6667, 0.6667, 0.2371], ["C", 0.8333, 0.0, 0.2371], ["C", 0.6667, 0.1667, 0.2371], ["C", 0.8333, 0.5, 0.2371], ["C", 0.0, 0.8333, 0.2371], ["C", 0.0, 0.3333, 0.2371], ["H", 0.1667, 0.6667, 0.2608], ["H", 0.3333, 0.0, 0.2608], ["H", 0.1667, 0.1667, 0.2608], ["H", 0.3333, 0.5, 0.2608], ["H", 0.5, 0.8333, 0.2608], ["H", 0.5, 0.3333, 0.2608], ["H", 0.6667, 0.6667, 0.2608], ["H", 0.8333, 0.0, 0.2608], ["H", 0.6667, 0.1667, 0.2608], ["H", 0.8333, 0.5, 0.2608], ["H", 0.0, 0.8333, 0.2608], ["H", 0.0, 0.3333, 0.2608], ["O", 0.4986, 0.0058, 0.6432], ["Zr", 0.5383, 0.0141, 0.7953], ["O", 0.8005, 0.1369, 0.6447], ["Zr", 0.8581, 0.998, 0.8039], ["O", 0.0077, 0.1789, 0.6954], ["Si", 0.242, 0.4879, 0.6662], ["N", 0.2758, 0.3234, 0.9155], ["O", 0.1108, 0.4665, 0.6889], ["N", 0.4266, 0.1424, 0.9182], ["O", 0.5301, 0.5701, 0.771], ["O", 0.6627, 0.9629, 0.816], ["O", 0.3354, 0.4483, 0.6886], ["Zr", 0.9247, 0.9128, 0.8792], ["O", 0.617, 0.4717, 0.8964], ["O", 0.3278, 0.1713, 0.6414], ["N", 0.7819, 0.517, 0.7882], ["Zr", 0.6568, 0.6782, 0.9421], ["Zr", 0.2516, 0.2197, 0.6754], ["O", 0.2334, 0.6463, 0.9145], ["O", 0.1516, 0.6418, 0.8449], ["O", 0.3269, 0.1987, 0.9658], ["O", 0.9821, 0.0479, 0.764], ["N", 0.0339, 0.0233, 0.9592], ["O", 0.5158, 0.6559, 0.9061], ["O", 0.9516, 0.5489, 0.8924], ["O", 0.9997, 0.359, 0.7384], ["O", 0.2972, 0.8349, 0.8019], ["O", 0.9322, 0.2201, 0.7946], ["Si", 0.1865, 0.6617, 0.9477], ["O", 0.5207, 0.3234, 0.7554], ["O", 0.5056, 0.497, 0.6414], ["N", 0.4993, 0.372, 0.8145], ["O", 0.2705, 0.4771, 0.7478], ["O", 0.4874, 0.0415, 0.7082], ["Si", 0.9757, 0.3109, 0.7036], ["O", 0.8248, 0.6431, 0.644], ["O", 0.8158, 0.5643, 0.6979], ["O", 0.3181, 0.6576, 0.966], ["Zr", 0.0082, 0.6601, 0.6701], ["O", 0.8186, 0.281, 0.6942], ["Si", 0.5241, 0.9154, 0.7211], ["Zr", 0.8389, 0.48, 0.9306], ["O", 0.0075, 0.0266, 0.6436], ["O", 0.6806, 0.6961, 0.8501], ["N", 0.6521, 0.2298, 0.7932], ["O", 0.995, 0.5071, 0.643], ["Zr", 0.0569, 0.9679, 0.7322], ["O", 0.2979, 0.1876, 0.8543], ["Zr", 0.1797, 0.6046, 0.738], ["Zr", 0.3881, 0.1395, 0.7297], ["Zr", 0.9951, 0.1645, 0.9374], ["O", 0.5268, 0.0401, 0.9618], ["O", 0.1787, 0.3351, 0.9664], ["Zr", 0.5325, 0.5912, 0.8149], ["O", 0.6582, 0.9607, 0.6975], ["O", 0.9583, 0.9939, 0.8386], ["O", 0.2068, 0.0455, 0.6992], ["Si", 0.3287, 0.2273, 0.8194], ["O", 0.855, 0.1715, 0.9643], ["N", 0.1078, 0.5572, 0.7844], ["N", 0.8958, 0.8541, 0.6991], ["N", 0.1885, 0.8211, 0.959], ["Si", 0.609, 0.6139, 0.8813], ["O", 0.9092, 0.0617, 0.9004], ["O", 0.7697, 0.7363, 0.9013], ["O", 0.2428, 0.2267, 0.7393], ["O", 0.1039, 0.9409, 0.8985], ["Zr", 0.6357, 0.1449, 0.6721], ["O", 0.178, 0.3431, 0.6438], ["Si", 0.7992, 0.6914, 0.715], ["O", 0.3108, 0.6306, 0.6454], ["O", 0.6229, 0.6115, 0.7107], ["Si", 0.2014, 0.9123, 0.7891], ["Si", 0.8603, 0.6972, 0.7841], ["O", 0.4347, 0.4961, 0.8639], ["Zr", 0.293, 0.5132, 0.8943], ["N", 0.8107, 0.6323, 0.9583], ["Si", 0.611, 0.3649, 0.788], ["Zr", 0.116, 0.2816, 0.7676], ["Zr", 0.2064, 0.9965, 0.9358], ["Si", 0.5756, 0.18, 0.9392], ["O", 0.7682, 0.7715, 0.7962], ["O", 0.6757, 0.8424, 0.9644], ["O", 0.6573, 0.3239, 0.6446], ["Zr", 0.8887, 0.3885, 0.798], ["O", 0.3066, 0.0704, 0.8058], ["O", 0.0987, 0.4161, 0.876], ["N", 0.0167, 0.5174, 0.9589], ["O", 0.0294, 0.8036, 0.7972], ["O", 0.3701, 0.6401, 0.8158], ["O", 0.3858, 0.7544, 0.7226], ["Si", 0.2267, 0.6557, 0.812], ["Zr", 0.4405, 0.4584, 0.735], ["O", 0.6473, 0.3223, 0.964], ["O", 0.1483, 0.8187, 0.6441], ["Zr", 0.8361, 0.9723, 0.672], ["O", 0.7225, 0.2623, 0.9191], ["N", 0.4806, 0.4932, 0.9629], ["Zr", 0.6211, 0.4708, 0.6718], ["O", 0.0913, 0.6848, 0.711], ["N", 0.4664, 0.2993, 0.6956], ["O", 0.8814, 0.7355, 0.7478], ["O", 0.2162, 0.2661, 0.8034], ["Si", 0.0216, 0.5066, 0.8646], ["O", 0.6913, 0.8337, 0.6435], ["Zr", 0.4223, 0.2861, 0.8884], ["O", 0.8972, 0.4119, 0.8406], ["O", 0.5734, 0.9653, 0.7553], ["N", 0.2238, 0.948, 0.7528], ["Si", 0.3297, 0.3473, 0.9513]]}, "definitions": "The barrier for holes is the channel's valence edge less the insulator's, and that for electrons is the insulator's conduction edge less the channel's. By our own rule, the glass's valence edge passes over one filled level for every 20 anions, which in oxides usually puts it 0.2 to 0.7 eV under the highest, and with nitrogen can put it further. Its conduction edge passes over up to as many empty levels that are spread over fewer than ten atoms.", "run_times": ["r²SCAN and HSE06 on the channel's crystal (8 atoms): 8 s on 16 vCPUs (Intel Xeon).", "melt, quench and vibrations of the glass with PET-MAD, 6 runs (107 atoms): 1,816 to 1,917 s each on 4 vCPUs (AMD EPYC).", "r²SCAN relaxation of the glass in the DFT code, 6 runs (107 atoms): 194 to 818 s each on 16 vCPUs (Intel Xeon).", "levels of the glass in the DFT code, once with HSE06 and twice with dielectric-dependent PBE0, 6 runs (107 atoms): 293 to 1,226 s each on 16 vCPUs (Intel Xeon).", "melt and quench of the insulator on the channel with PET-MAD, 10 runs (278 atoms): 1,260 to 1,897 s each on 16 vCPUs (AMD EPYC).", "r²SCAN relaxation of the stack in the DFT code, 10 runs (374 atoms): 201 to 649 s each on 16 vCPUs (Intel Xeon)."]}